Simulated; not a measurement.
{"material": "amorphous SiO₂/largely crystalline HfO₂ with an oxide layer of 50% Ag and 50% Sn", "family": "dipole layers between amorphous silica and largely crystalline hafnia", "design": {"dopant": "Ag", "codopant": "Sn", "share": 50}, "added_cations_1e14_per_cm2": {"Ag": 3.63, "Sn": 3.63}, "method": "Learned potentials made this structure. NEP89 quenched the two films, and PET-MAD relaxed them, and then, with every mass set to 25 u, melted the middle of the stack at 5000 K, held it at 3200 K for 4.5 ps, cooled it to 1400 K in 9 ps and then to 100 K, and relaxed it. r²SCAN at 500 eV (PAW, Γ point, dipole correction) then relaxed it for up to 12 steps, towards 0.12 eV/Å. Atoms tagged 0 stayed where the potentials put them, and those tagged 2 moved as one body. The undoped stacks' and crystalline oxides' values were calculated beforehand in the DFT code, with the same PAW files. A threshold shift is the vacuum step of a blank, which is the same stack with a layer of HfO₂, less this stack's.", "check_against_measurements": "This method missed its check: for six elements, differences between mean shifts were 0.32 V off, where 0.25 was allowed and predicting no change gives 0.44. That supports a large change's direction, and not its size. The other quantities are unchecked. No measured shift was compared for Ag. No measured shift was compared for Sn.", "limits": "There is no silicon channel, gate metal or fixed charge, and the layer was put at the interface by hand. The potentials have no explicit long-range electrostatics. PET-MAD's energies favour large dipoles more than r²SCAN's do, so it probably exaggerates differences between layers. The slab's free faces can set its gap. The melt's height is fixed by an assumed volume for each oxide, which the added thickness mostly repeats.", "note": "This is one small glass. Its step scatters from glass to glass by 0.6 to 1.2 V, depending on the layer, so only the mean of many is a prediction. A state's shares are as the DFT code divides it among the atoms, and another division would give other shares.", "zero_of_the_shifts": "The blank only adds HfO₂ to HfO₂, which should shift nothing, yet its vacuum step lies 0.26 ± 0.05 V from that of the stack with no layer, for an unknown cause. So the zero of these shifts is unsure by about that much, and those from the blank were mostly more negative than the measured ones.", "threshold_shift_of_all_cells_V": {"mean": -0.548, "standard_error": 0.089, "cells": 108, "mean_from_the_stack_with_no_layer": -0.274}, "r2SCAN": {"vacuum_step_hafnia_less_silica_eV": 0.256, "slab_gap_eV": 1.44, "highest_filled_state_shares": {"Si": 0.0, "O": 0.44, "Hf": 0.02, "Ag": 0.53, "Sn": 0.0}, "lowest_empty_state_shares": {"Si": 0.04, "O": 0.55, "Hf": 0.01, "Ag": 0.16, "Sn": 0.25}, "threshold_shift_V": -2.109, "largest_force_left_eV_per_angstrom": 0.112, "dopants": {"Ag": {"effective_coordination_number": 3.47, "oxygen_bond_angstrom": 2.386, "share_of_its_oxygens_on_Si": 0.53, "share_of_its_oxygens_on_Hf": 0.6}, "Sn": {"effective_coordination_number": 4.67, "oxygen_bond_angstrom": 2.009, "share_of_its_oxygens_on_Si": 0.4, "share_of_its_oxygens_on_Hf": 0.47}}, "Si_O_Si_bridges": 43, "oxygens_on_one_Si": 10, "O_O_bonds": 0}, "structure_from_the_learned_potentials": {"cell_angstrom": [10.5, 10.5, 29.0], "elements": "Si Si Si O O O O O Si O O O O O O O O O Si O Si O O O Si O O O O O Si O Si O O Si Si O Si Si Si O O O Si O O O Si O O Si O Si Si O O O O O O O O Si O O O Si Si O Si Si Hf O O Hf Hf O Hf O O O O O O Hf O Hf O Hf Hf O O Hf Hf O O O O Hf O O Hf O O O O Hf Hf Hf O Hf O O O O O Hf O O O O O Hf O Hf Hf O Hf O O O Hf O Hf O O O O O Hf O O O Ag O O O Ag O O Sn Sn Sn O Sn O O Ag O Ag O", "tags": "101000110010010110110100101010110101100011110110011011010001100101011000122122212221121222221212122211121121112211112121112121221111222221211121111111111111111111", "positions_angstrom": [[5.075, 1.888, 12.257], [5.356, 6.507, 5.925], [5.206, 2.598, 9.076], [4.18, 5.397, 5.764], [1.628, 4.806, 5.692], [1.114, 8.47, 7.859], [4.951, 4.262, 9.113], [4.677, 8.312, 12.368], [8.049, 5.33, 6.136], [6.78, 2.412, 8.589], [10.189, 1.633, 16.082], [6.089, 2.103, 6.072], [2.906, 4.525, 7.988], [9.04, 7.194, 12.814], [0.042, 10.028, 6.06], [7.143, 9.178, 11.487], [3.873, 9.695, 14.537], [6.75, 5.894, 5.331], [3.646, 5.374, 9.074], [7.627, 5.614, 14.381], [1.043, 8.726, 6.266], [4.67, 0.342, 12.267], [2.514, 9.02, 5.707], [9.442, 9.755, 8.393], [0.49, 1.984, 9.537], [4.476, 9.098, 7.611], [6.624, 2.027, 12.738], [7.927, 3.803, 6.645], [1.08, 0.91, 10.584], [8.487, 1.21, 6.842], [9.365, 4.238, 10.804], [1.514, 3.214, 9.551], [0.017, 8.71, 9.016], [2.034, 3.352, 12.082], [3.513, 2.834, 6.051], [10.498, 2.539, 14.785], [7.906, 5.979, 12.848], [0.571, 7.324, 5.606], [4.574, 1.642, 6.424], [4.758, 7.742, 8.445], [5.982, 8.001, 11.428], [8.416, 4.623, 12.049], [5.034, 2.226, 10.646], [6.618, 6.616, 12.018], [0.358, 5.767, 6.045], [9.609, 2.627, 10.317], [0.828, 8.929, 10.373], [5.62, 6.753, 7.507], [9.351, 6.058, 8.571], [2.908, 5.279, 10.508], [0.299, 4.95, 11.051], [4.083, 9.208, 6.03], [5.51, 7.9, 9.873], [2.628, 3.308, 13.579], [9.804, 0.37, 7.264], [9.634, 7.401, 9.384], [4.896, 7.964, 5.305], [0.142, 5.61, 7.666], [4.504, 1.344, 8.029], [8.734, 4.905, 9.494], [2.333, 9.729, 12.369], [0.369, 1.413, 7.968], [4.37, 0.25, 5.606], [3.866, 9.622, 12.925], [9.456, 5.36, 5.31], [10.215, 10.128, 12.427], [3.315, 7.041, 8.611], [1.026, 10.065, 11.487], [1.722, 4.23, 10.807], [8.207, 6.273, 7.457], [3.06, 4.377, 6.364], [7.349, 2.369, 7.053], [8.602, 4.934, 16.158], [9.895, 5.188, 23.638], [6.398, 7.994, 23.694], [7.812, 10.345, 19.547], [1.148, 9.146, 23.263], [9.897, 10.437, 23.64], [8.145, 3.895, 23.267], [1.28, 6.016, 17.995], [1.147, 7.676, 21.872], [1.145, 5.151, 21.68], [2.895, 5.188, 23.634], [2.696, 6.935, 16.148], [3.691, 9.379, 17.371], [2.897, 1.312, 22.164], [1.347, 0.903, 17.938], [8.148, 9.144, 23.267], [6.393, 2.745, 23.695], [6.396, 1.308, 22.169], [1.146, 3.896, 23.262], [8.144, 2.424, 21.881], [6.388, 6.343, 20.012], [2.897, 6.562, 22.164], [6.574, 7.668, 18.421], [4.655, 10.401, 21.682], [6.255, 8.962, 20.048], [2.897, 7.998, 23.69], [4.652, 5.152, 21.682], [4.647, 3.895, 23.264], [3.174, 3.886, 19.625], [2.895, 6.354, 19.98], [1.334, 10.18, 19.577], [8.147, 7.675, 21.878], [7.389, 3.16, 15.844], [10.364, 4.143, 15.111], [8.146, 5.148, 21.684], [2.798, 7.613, 18.135], [9.874, 7.125, 18.206], [1.535, 5.327, 15.986], [4.649, 7.676, 21.876], [9.894, 1.309, 22.167], [6.203, 9.85, 17.932], [8.534, 8.615, 18.652], [3.026, 9.029, 19.728], [4.691, 6.767, 18.149], [8.146, 10.399, 21.684], [2.736, 2.433, 18.341], [6.396, 5.186, 23.641], [0.797, 3.077, 19.193], [7.955, 6.334, 17.541], [2.294, 3.716, 16.89], [1.145, 10.401, 21.68], [9.952, 2.06, 18.051], [9.9, 7.997, 23.69], [4.694, 10.287, 19.47], [4.65, 9.146, 23.265], [1.144, 2.424, 21.873], [1.31, 4.934, 19.684], [9.307, 3.89, 17.672], [7.994, 1.38, 18.091], [10.122, 6.24, 19.958], [6.398, 6.559, 22.168], [4.647, 2.426, 21.875], [9.896, 6.56, 22.166], [6.397, 10.436, 23.643], [2.898, 10.438, 23.633], [1.568, 2.249, 14.304], [2.894, 2.748, 23.688], [5.99, 1.057, 15.701], [4.79, 5.222, 19.51], [2.897, 1.054, 20.026], [9.897, 2.747, 23.692], [9.855, 0.654, 19.791], [2.07, 0.148, 15.875], [7.85, 10.101, 14.336], [6.272, 1.106, 20.058], [4.129, 2.7, 13.298], [4.676, 6.541, 15.105], [5.733, 3.968, 18.28], [6.164, 7.979, 16.112], [6.301, 2.282, 17.46], [8.615, 9.11, 12.833], [7.559, 1.635, 14.491], [4.512, 1.444, 17.972], [5.216, 9.718, 16.128], [2.644, 4.72, 14.317], [10.114, 6.441, 16.185], [8.34, 7.929, 15.523], [0.839, 8.582, 18.375], [7.817, 1.186, 10.862], [9.327, 2.154, 13.712]]}, "structure_after_r2SCAN": {"cell_angstrom": [10.5, 10.5, 29.0], "elements": "Si Si Si O O O O O Si O O O O O O O O O Si O Si O O O Si O O O O O Si O Si O O Si Si O Si Si Si O O O Si O O O Si O O Si O Si Si O O O O O O O O Si O O O Si Si O Si Si Hf O O Hf Hf O Hf O O O O O O Hf O Hf O Hf Hf O O Hf Hf O O O O Hf O O Hf O O O O Hf Hf Hf O Hf O O O O O Hf O O O O O Hf O Hf Hf O Hf O O O Hf O Hf O O O O O Hf O O O Ag O O O Ag O O Sn Sn Sn O Sn O O Ag O Ag O", "tags": "101000110010010110110100101010110101100011110110011011010001100101011000122122212221121222221212122211121121112211112121112121221111222221211121111111111111111111", "positions_angstrom": [[5.027, 1.555, 12.196], [5.356, 6.507, 5.925], [5.218, 2.564, 9.112], [4.18, 5.397, 5.764], [1.628, 4.806, 5.692], [1.114, 8.47, 7.859], [4.896, 4.226, 9.204], [4.414, 8.048, 12.264], [8.049, 5.33, 6.136], [6.78, 2.412, 8.589], [10.138, 1.281, 15.85], [6.089, 2.103, 6.072], [2.906, 4.525, 7.988], [8.905, 6.84, 12.704], [0.042, 10.028, 6.06], [6.951, 8.918, 11.687], [3.854, 9.498, 14.433], [6.75, 5.894, 5.331], [3.609, 5.367, 9.105], [7.486, 5.25, 14.309], [1.043, 8.726, 6.266], [4.446, 0.073, 12.014], [2.514, 9.02, 5.707], [9.442, 9.755, 8.393], [0.472, 1.946, 9.532], [4.476, 9.098, 7.611], [6.551, 1.52, 12.744], [7.927, 3.803, 6.645], [0.994, 0.87, 10.622], [8.487, 1.21, 6.842], [9.334, 4.113, 10.807], [1.461, 3.199, 9.514], [0.017, 8.71, 9.016], [2.308, 3.148, 11.894], [3.513, 2.834, 6.051], [10.443, 2.211, 14.564], [7.723, 5.675, 12.792], [0.571, 7.324, 5.606], [4.574, 1.642, 6.424], [4.758, 7.742, 8.445], [5.817, 7.765, 11.472], [8.23, 4.348, 11.947], [5.069, 2.109, 10.654], [6.412, 6.342, 12.021], [0.358, 5.767, 6.045], [9.567, 2.559, 10.222], [0.933, 8.886, 10.303], [5.62, 6.753, 7.507], [9.351, 6.058, 8.571], [2.767, 5.312, 10.48], [0.268, 4.705, 11.28], [4.083, 9.208, 6.03], [5.504, 7.793, 9.871], [2.648, 2.976, 13.463], [9.804, 0.37, 7.264], [9.626, 7.407, 9.381], [4.896, 7.964, 5.305], [0.142, 5.61, 7.666], [4.504, 1.344, 8.029], [8.822, 4.902, 9.516], [2.109, 9.606, 12.484], [0.369, 1.413, 7.968], [4.37, 0.25, 5.606], [3.702, 9.408, 12.835], [9.456, 5.36, 5.31], [9.949, 9.901, 12.156], [3.315, 7.041, 8.611], [0.917, 9.979, 11.468], [1.716, 4.139, 10.822], [8.207, 6.273, 7.457], [3.06, 4.377, 6.364], [7.349, 2.369, 7.053], [8.541, 4.534, 16.037], [9.89, 4.726, 23.461], [6.393, 7.533, 23.516], [7.816, 9.898, 19.386], [1.143, 8.684, 23.085], [9.892, 9.976, 23.462], [8.14, 3.433, 23.09], [1.253, 5.57, 17.842], [1.142, 7.214, 21.695], [1.14, 4.69, 21.503], [2.89, 4.726, 23.456], [2.615, 6.554, 15.998], [3.682, 8.942, 17.251], [2.892, 0.85, 21.986], [1.3, 0.463, 17.734], [8.143, 8.683, 23.09], [6.388, 2.283, 23.517], [6.39, 0.847, 21.992], [1.141, 3.434, 23.085], [8.139, 1.962, 21.703], [6.369, 5.903, 19.835], [2.892, 6.1, 21.987], [6.55, 7.227, 18.283], [4.65, 9.939, 21.504], [6.25, 8.522, 19.9], [2.892, 7.536, 23.512], [4.647, 4.69, 21.505], [4.642, 3.434, 23.087], [3.154, 3.449, 19.402], [2.879, 5.9, 19.802], [1.312, 9.749, 19.411], [8.142, 7.213, 21.701], [7.351, 2.779, 15.782], [10.301, 3.804, 14.904], [8.14, 4.687, 21.506], [2.77, 7.176, 17.998], [9.856, 6.687, 18.079], [1.462, 4.93, 15.844], [4.644, 7.214, 21.698], [9.889, 0.848, 21.989], [6.195, 9.414, 17.791], [8.52, 8.175, 18.496], [3.002, 8.578, 19.579], [4.677, 6.321, 17.964], [8.141, 9.938, 21.507], [2.702, 1.99, 18.149], [6.391, 4.724, 23.464], [0.79, 2.602, 19.051], [7.917, 5.891, 17.42], [2.184, 3.252, 16.697], [1.14, 9.939, 21.503], [9.958, 1.648, 17.858], [9.894, 7.536, 23.513], [4.668, 9.836, 19.315], [4.645, 8.684, 23.087], [1.139, 1.963, 21.696], [1.287, 4.47, 19.52], [9.384, 3.508, 17.489], [8.018, 0.946, 17.914], [10.107, 5.783, 19.801], [6.393, 6.098, 21.99], [4.642, 1.964, 21.697], [9.891, 6.099, 21.988], [6.392, 9.974, 23.466], [2.893, 9.976, 23.455], [1.473, 1.937, 13.996], [2.889, 2.286, 23.511], [5.985, 0.654, 15.629], [4.764, 4.789, 19.352], [2.876, 0.606, 19.832], [9.892, 2.286, 23.514], [9.855, 0.204, 19.616], [1.984, -0.36, 15.736], [7.989, 9.767, 14.409], [6.264, 0.681, 19.845], [4.136, 2.306, 13.332], [4.657, 6.073, 15.103], [5.731, 3.532, 18.148], [6.166, 7.611, 15.886], [6.282, 1.82, 17.411], [8.528, 8.751, 12.845], [7.555, 1.256, 14.482], [4.473, 1.001, 17.792], [5.19, 9.324, 16.01], [2.628, 4.376, 14.217], [10.063, 6.068, 16.041], [8.383, 7.596, 15.499], [0.818, 8.141, 18.225], [8.163, 1.063, 11.238], [9.231, 1.844, 13.52]]}, "run_times": ["melt and quench of 2 cells with the learned potential PET-MAD, 64 runs (162 atoms): 2,588 to 4,811 s each on 4 vCPUs (AMD EPYC, Intel Xeon).", "r²SCAN relaxation, 127 runs (162 atoms): 123 to 1,212 s each on 16 vCPUs (AMD EPYC, Intel Xeon).", "HSE06 single point, 3 runs (162 atoms): 427 to 565 s each on 16 vCPUs (AMD EPYC)."]}